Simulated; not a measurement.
{"formula": "CaGa2O4", "space_group": "Ama2", "property": "effective masses", "method": {"name": "r²SCAN without spin–orbit coupling or phonons, as the bare bands' conductivity masses, averaged over each edge's carriers at 300 K", "program": "The DFT code and BoltzTraP2 26.3.1", "known_error": "In our tests against HSE06 with spin–orbit coupling, r²SCAN's mean masses were 8% off for the electrons of 12 semiconductors and 13% off for the holes of nine, which were mostly too light."}, "notes": ["A carrier's mass is the harmonic mean over directions.", "The distance to the next band is the least at one k-point, among the states within 0.1 eV of the edge.", "The remaining notes are on the crystal's structure and ground state.", "The gap in r²SCAN is typically 20 to 30% too narrow, by our tests."], "values": {"electron_mass_mₑ": 0.39, "electron_masses_by_direction_mₑ": {"along c": 0.35, "along b": 0.4, "along a": 0.42}, "electron_density_of_states_mass_mₑ": 0.38, "effective_density_of_conduction_states_at_300_K_per_cm3": 5.9e+18, "conduction_bottom_at": "Γ", "distance_to_the_next_conduction_band_eV": 2.02, "hole_mass_mₑ": 1.5, "hole_masses_by_direction_mₑ": {"along a": 1.0, "along b": 1.3, "along c": 4.8}, "hole_density_of_states_mass_mₑ": 1.7, "effective_density_of_valence_states_at_300_K_per_cm3": 5.6e+19, "valence_top_at": "Γ", "distance_to_the_next_valence_band_eV": 0.32}, "structure": {"cell": {"a": 8.401, "b": 8.631, "c": 5.279}, "sites": [["Ca", "4b", 0.25, 0.0184, 0], ["Ga", "8c", 0.0525, 0.1807, 0.4501], ["O", "4a", 0, 0, 0.2836], ["O", "4b", 0.25, 0.2362, 0.323], ["O", "8c", 0.0662, 0.1675, 0.7941]], "relaxed_in": "r²SCAN", "starting_structure": "a calculated one from the Open Quantum Materials Database"}, "ground_state": {"method": "r²SCAN", "program": "dft", "energy_above_hull_meV_per_atom": 53, "magnetic_order": "none"}, "notes_on_the_results": {"notes": ["The remaining notes are on the crystal's structure and ground state.", "The crystal lies 53 meV per atom above another structure of this formula, a measured one (COD 2002270) in space group Pna2_1."]}, "run_times": {"this_property": ["r²SCAN single point with band energies, 2 runs (14 atoms, 48 k-points): 21 s (bands at 60 k-points) and 24 s (bands at 57 k-points) on 4 vCPUs (AMD EPYC).", "r²SCAN single point with band energies, 4 runs (14 atoms, 48 k-points): from 17 s (bands at 142 k-points) to 26 s (bands at 320 k-points) on 16 vCPUs (AMD EPYC), summing to 79 s.", "BoltzTraP2, band interpolation and Boltzmann transport (14 atoms, 4 bands, 372 irreducible k-points): 15 s on 4 vCPUs (AMD EPYC).", "Together these used 25 vCPU-minutes."]}}